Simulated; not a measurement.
{"material": "amorphous Hf₆₀Y₂₇Al₁₃ oxide", "family": "amorphous high-κ oxides", "design": {"base": "Hf", "second": "Al", "second_percent": 13, "third": "Y", "third_percent": 27, "fourth": null, "fourth_percent": 0, "nitrogen": 0}, "nominal_atomic_percent": {"Al": 4.64, "Hf": 21.43, "O": 64.29, "Y": 9.64}, "method": "One cell of this glass, which learned potentials quenched from the melt and DFT then relaxed. One cell's values scatter about the glass's. Springs kept the hot anions from pairing. So fast a quench leaves more disorder than a real glass has, and the composition may really crystallise or unmix. VASP then calculated the cells in r²SCAN+rVV10 at one k-point, without spin. A cell counts as relaxed if no force is over 0.15 eV/Å. A learned potential proposes how the ions follow a strain or a field, and directions in which it slides are pinned. That can leave one cell's modulus a fifth too high. The moduli are Voigt's averages, an upper bound. Neighbours are counted within 1.32 times the cation's usual distance to its three nearest anions, and their means are over the cations. The mean bond length averages each kind of bond's median. The formation energy is from the elements' crystals and molecules, whose runs had their own cutoff and k-meshes, with no correction. The electrons' responses are plain r²SCAN's. The spectrum is of independent electrons on a finer mesh, with the empty bands raised by HSE06's shift. Tauc's line is fitted where α is 30,000 to 200,000 per cm, and no gap is given where it ends well below the cells' lowest transitions. The index is at 633 nm, from ε∞ in a finite field, with that spectrum's dispersion.", "check_against_measurements": {"summary": "Against measurements on dense films and bulk glasses of oxides and oxynitrides, this method's mean error, and its root-mean-square error in a change, were: density 1% low and 5% (45 cases); Young's modulus 18% low and 21% (29 cases); index 1% high and 3% (34 cases); dielectric constant κ 3% low and 37% (76 cases); Tauc gap 13% low and 23% (31 cases, and 1 with no value). Over amorphous materials of all sorts, they were 1% high and 2% for 50 bond lengths, and 1% high and 13% for 53 coordination numbers. No formation energy or thermal conductivity was compared.", "properties": {"density": {"bar": "met", "least_change_taken_as_resolved": "12%"}, "Young's modulus": {"bar": "missed, with an error in a change of 21% (23% among films), against a bar of 11% and 64% for predicting no change", "least_change_taken_as_resolved": "26%"}, "refractive index": {"bar": "missed, with an error in a change of 4.1% among films, against a bar of 3.5% and 19% for predicting no change", "least_change_taken_as_resolved": "7%"}, "dielectric constant κ": {"bar": "missed, with an error in a change of 37% (45% among films), against a bar of 15% and 90% for predicting no change", "least_change_taken_as_resolved": "57%"}, "Tauc gap": {"bar": "missed, with an error in a change of 23%, against a bar of 9% and 39% for predicting no change", "least_change_taken_as_resolved": "26%"}, "mean bond length": {"bar": "missed, with an error in a change of 2.7% among films, against a bar of 2% and 22% for predicting no change", "least_change_taken_as_resolved": "4%"}, "mean coordination number": {"bar": "missed, with an error in a change of 13% (15% among films), against a bar of 10% and 69% for predicting no change", "least_change_taken_as_resolved": "17%"}}}, "atoms_in_the_cell": {"Al": 4, "Hf": 21, "O": 63, "Y": 10}, "density_g_per_cm3": 7.547, "youngs_modulus_gpa": 142.616, "mean_coordination": 5.971, "mean_bond_length_angstrom": 2.132, "formation_energy_ev_per_atom": -3.721, "bulk_modulus_gpa": 131.181, "shear_modulus_gpa": 54.07, "failures": [], "structure_from_the_learned_potential": {"cubic_cell_side_angstrom": 10.84, "positions_angstrom": {"Al": [[2.127, 8.669, 2.771], [0.332, 2.259, 5.553], [8.604, 9.45, 4.331], [3.33, 5.002, 10.194]], "Hf": [[8.871, 4.952, 9.432], [8.965, 1.887, 10.45], [8.214, 9.927, 1.256], [1.373, 9.128, 6.175], [0.274, 7.051, 0.709], [5.842, 3.533, 7.924], [0.808, 3.7, 0.231], [0.155, 0.566, 2.214], [7.478, 8.269, 8.841], [2.937, 0.655, 4.506], [2.716, 1.657, 8.086], [5.096, 8.034, 10.768], [3.002, 3.018, 2.537], [9.664, 7.182, 6.733], [2.969, 0.399, 0.527], [6.816, 6.632, 5.353], [0.078, 10.07, 9.443], [4.494, 4.071, 5.086], [5.914, 0.304, 9.768], [4.61, 5.888, 2.179], [9.872, 3.722, 3.001]], "O": [[9.421, 8.678, 8.448], [7.604, 7.993, 3.983], [10.305, 3.335, 9.603], [7.822, 4.16, 7.906], [9.959, 0.01, 0.463], [10.248, 5.767, 8.074], [7.392, 0.929, 0.444], [6.841, 10.379, 2.615], [6.033, 7.61, 1.69], [4.334, 0.401, 8.509], [6.28, 2.876, 5.782], [10.753, 3.903, 4.911], [10.04, 2.383, 1.385], [6.89, 9.315, 10.577], [9.386, 0.629, 8.986], [9.614, 1.786, 6.189], [1.045, 4.062, 2.435], [5.353, 8.046, 5.634], [3.746, 4.121, 1.016], [2.655, 0.302, 6.461], [4.026, 2.941, 7.2], [8.709, 5.813, 5.608], [0.765, 8.396, 10.238], [7.96, 3.648, 10.72], [7.612, 10.622, 5.199], [2.231, 3.392, 9.526], [0.391, 10.221, 7.476], [3.022, 8.609, 7.032], [4.591, 1.465, 0.114], [1.038, 7.302, 2.582], [1.562, 10.017, 1.691], [3.282, 4.944, 3.44], [3.695, 7.903, 2.786], [6.597, 2.022, 9.05], [6.253, 5.022, 1.547], [3.376, 0.897, 2.54], [1.981, 9.589, 4.294], [9.238, 8.143, 1.087], [4.808, 10.796, 4.747], [9.311, 5.51, 2.944], [5.375, 7.914, 8.773], [6.829, 10.166, 8.077], [5.614, 5.264, 6.593], [3.986, 6.488, 0.274], [7.624, 7.547, 7.013], [9.796, 9.012, 5.599], [2.844, 5.849, 8.693], [2.83, 5.228, 5.94], [1.266, 2.572, 7.005], [9.508, 10.255, 2.981], [7.697, 6.557, 9.945], [1.587, 5.525, 0.104], [0.717, 1.29, 4.056], [9.925, 5.451, 0.356], [2.902, 2.666, 4.63], [5.617, 5.661, 4.061], [1.684, 1.978, 1.121], [1.754, 0.448, 9.676], [8.316, 2.751, 3.756], [4.192, 9.713, 0.113], [0.759, 7.146, 5.97], [5.032, 2.942, 3.241], [5.002, 4.354, 9.534]], "Y": [[5.869, 3.244, 0.444], [7.959, 6.358, 1.508], [4.864, 9.926, 6.834], [8.451, 3.587, 5.883], [1.363, 5.646, 4.228], [1.392, 4.689, 7.711], [8.912, 10.726, 6.985], [4.059, 6.72, 7.25], [6.563, 1.417, 3.992], [5.526, 8.922, 3.542]]}}, "structure_relaxed_by_dft": {"cubic_cell_side_angstrom": 10.817, "positions_angstrom": {"Al": [[2.119, 8.656, 2.76], [0.334, 2.248, 5.54], [8.593, 9.422, 4.311], [3.319, 4.995, 10.172]], "Hf": [[8.85, 4.941, 9.411], [8.937, 1.888, 10.423], [8.209, 9.914, 1.255], [1.382, 9.126, 6.166], [0.269, 7.035, 0.709], [5.822, 3.518, 7.904], [0.794, 3.698, 0.222], [0.166, 0.577, 2.194], [7.469, 8.252, 8.824], [2.933, 0.657, 4.502], [2.697, 1.666, 8.084], [5.098, 8.012, 10.751], [2.975, 3.012, 2.527], [9.655, 7.173, 6.724], [2.958, 0.391, 0.523], [6.807, 6.614, 5.341], [0.072, 10.044, 9.423], [4.471, 4.06, 5.076], [5.893, 0.296, 9.771], [4.592, 5.869, 2.177], [9.856, 3.716, 2.997]], "O": [[9.42, 8.646, 8.427], [7.602, 7.964, 3.958], [10.272, 3.308, 9.572], [7.803, 4.137, 7.896], [9.946, 0.011, 0.454], [10.227, 5.748, 8.062], [7.366, 0.926, 0.458], [6.825, 10.353, 2.607], [6.023, 7.579, 1.691], [4.328, 0.428, 8.484], [6.261, 2.848, 5.787], [10.727, 3.89, 4.906], [10.006, 2.378, 1.386], [6.892, 9.291, 10.561], [9.341, 0.605, 8.97], [9.588, 1.772, 6.165], [1.04, 4.043, 2.425], [5.352, 8.031, 5.627], [3.735, 4.111, 1.013], [2.63, 0.298, 6.449], [3.999, 2.956, 7.172], [8.696, 5.797, 5.6], [0.781, 8.369, 10.213], [7.943, 3.651, 10.708], [7.579, 10.575, 5.187], [2.23, 3.381, 9.505], [0.391, 10.218, 7.463], [3.03, 8.595, 7.016], [4.556, 1.48, 0.106], [1.039, 7.286, 2.576], [1.564, 9.987, 1.674], [3.259, 4.935, 3.428], [3.687, 7.893, 2.76], [6.58, 2.028, 9.062], [6.247, 4.995, 1.569], [3.355, 0.896, 2.532], [1.986, 9.572, 4.279], [9.229, 8.121, 1.072], [4.8, 10.776, 4.737], [9.351, 5.529, 2.943], [5.374, 7.887, 8.754], [6.815, 10.146, 8.078], [5.625, 5.249, 6.581], [3.976, 6.475, 0.266], [7.614, 7.537, 6.994], [9.787, 8.989, 5.577], [2.829, 5.841, 8.673], [2.835, 5.232, 5.92], [1.249, 2.564, 6.996], [9.489, 10.245, 2.971], [7.687, 6.545, 9.937], [1.591, 5.514, 0.11], [0.711, 1.28, 4.044], [9.916, 5.418, 0.351], [2.866, 2.668, 4.62], [5.588, 5.657, 4.056], [1.66, 1.963, 1.111], [1.746, 0.446, 9.652], [8.286, 2.767, 3.748], [4.227, 9.721, 0.089], [0.774, 7.129, 5.971], [5.007, 2.937, 3.255], [4.985, 4.359, 9.507]], "Y": [[5.855, 3.234, 0.437], [7.944, 6.333, 1.519], [4.867, 9.912, 6.824], [8.431, 3.581, 5.873], [1.342, 5.645, 4.21], [1.394, 4.695, 7.664], [8.887, 10.699, 6.967], [4.063, 6.71, 7.242], [6.544, 1.41, 3.987], [5.515, 8.901, 3.54]]}}, "run_times": ["melt and quench on the learned potential PET-MAD-S 1.6 (with VASP's single points, to correct its pressure), 6 runs (98 atoms): 4,176 to 7,207 s each on 4 vCPUs (AMD EPYC, Intel Xeon).", "r²SCAN+rVV10 relaxation in VASP, 6 runs (98 atoms): 342 to 1,182 s each on 16 vCPUs (AMD EPYC).", "r²SCAN response to a field in VASP, 4 runs (98 atoms): 1,324 to 2,942 s each on 16 vCPUs (AMD EPYC).", "r²SCAN+rVV10 force constants in VASP, 4 runs (98 atoms): 681 to 911 s each on 16 vCPUs (AMD EPYC).", "r²SCAN+rVV10 elastic constants in VASP, 6 runs (98 atoms): 856 to 1,646 s each on 16 vCPUs (AMD EPYC, Intel Xeon).", "HSE06 levels in VASP, 4 runs (98 atoms): 235 to 375 s each on 16 vCPUs (AMD EPYC).", "r²SCAN optical spectrum in VASP, 4 runs (98 atoms): 577 to 1,163 s each on 16 vCPUs (AMD EPYC, Intel Xeon)."]}